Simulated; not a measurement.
{"formula": "LaCu(SO4)2", "space_group": "P-3m1", "property": "relaxed structure and formation energy", "method": {"name": "r²SCAN", "program": "dft", "known_error": "On oxides and halides in our tests, it missed measured formation enthalpies by 0.07 eV per atom and volumes by 1% on average. Its competing phases and elements may have used any of our builds. Put on one zero, their energies agreed within 0.13 meV per atom in nine of ten, but about one magnetic run in fifty ended in another state."}, "notes": ["A learned potential took the relaxation's first steps, and DFT finished it. No distortion of lower symmetry was looked for, except any that an order of spins or orbitals brings, so the crystal may be unstable against one.", "The hull is built from a list of measured and predicted phases of these elements, in the same method. Most of those were relaxed by a learned potential and then loosely by DFT, which in a few left the potential's cell as it was.", "In our tests the cohesive energies of 22 transition metals missed by 0.4 eV per atom on average, and a compound carries its elements' errors in proportion.", "A label such as O1 counts that element's sites, in the structure's order.", "Our list of phases has no other structure of this formula, so none was compared.", "r²SCAN binds monovalent Cu in oxides too weakly against divalent Cu and the metal, by about 0.1 eV for each Cu atom in our test against measurement. So it makes Cu₂O unstable against CuO and Cu, though the real one is stable.", "r²SCAN puts Cu's and Ag's filled d levels too high, so such a compound's gap is typically 0.8 to 1.5 eV too narrow, and can close."], "caution": "Some of these results are doubtful; see the notes after them.", "values": {"formation_energy_eV_per_atom": -1.876, "energy_above_hull_meV_per_atom": 87, "cohesive_energy_eV_per_atom": 4.91, "band_gap_eV": 1.37, "gap_is_direct": true, "least_direct_gap_eV": 1.37, "density_g_per_cm3": 4.01, "volume_Å3_per_atom": 13.63, "magnetic_order": "none", "dimensions_of_bonding": 3, "is_polar": false, "nearest_neighbours_Å": {"S–O": 1.48, "Cu–O": 2.22, "La–O": 2.53}, "neighbours": {"La": "12 O (6 at 2.53 and 6 at 2.98 Å)", "Cu": "6 O at 2.22 Å [CuO₆ octahedron, angles 76 to 104°]", "S": "4 O (3 at 1.48 and 1 at 1.50 Å)", "O1": "1 S at 1.50 Å and 3 La at 2.98 Å", "O2": "1 S at 1.48 Å, 1 Cu at 2.22 Å (S–O–Cu 153°) and 1 La at 2.53 Å"}, "shortest_distances_of_other_pairs_Å": {"La–Cu": 3.55}, "lowest_mixture_of_other_formulas": [{"formula": "La2(SO4)3", "space_group": "C2/c", "share_of_atoms": 0.708, "formation_energy_eV_per_atom": -2.341, "structure_is_by_analogy": true}, {"formula": "CuSO4", "space_group": "Pnma", "share_of_atoms": 0.25, "formation_energy_eV_per_atom": -1.219, "structure_is_from": "the Materials Project"}, {"formula": "Cu", "share_of_atoms": 0.042}], "energy_above_that_mixture_meV_per_atom": 87}, "structure": {"cell": {"a": 5.161, "c": 7.092}, "sites": [["La", "1a", 0, 0, 0], ["Cu", "1b", 0, 0, 0.5], ["S", "2d", "1/3", "2/3", 0.2153], ["O", "2d", "1/3", "2/3", 0.0038], ["O", "6i", 0.1763, 0.8237, 0.2798]], "relaxed_in": "r²SCAN", "before_relaxation": {"source": "a calculated one from the Alexandria database", "space_group": "P-3m1", "cell": {"a": 5.205, "c": 7.154}, "sites": [["La", "1a", 0, 0, 0], ["Cu", "1b", 0, 0, 0.5], ["S", "2d", "1/3", "2/3", 0.2137], ["O", "2d", "1/3", "2/3", 0.0028], ["O", "6i", 0.1764, 0.8236, 0.278]]}}, "notes_on_the_results": {"notes": ["In a separate calculation of its elastic constants at 0 K, a strain lowered the structure's energy, so it came out mechanically unstable. These values are for it undistorted.", "Through its 12 O, La shares faces with 2 Cu, and edges with 6 La and 6 S. Through its 6 O, Cu shares faces with 2 La, and corners with 6 S. Through its 4 O, S shares edges with 3 La, and corners with 3 Cu.", "The formation energy is relative to double hcp La, fcc Cu, orthorhombic S₈ and O₂ molecules.", "No moments survive from a start with parallel spins.", "The band gap is direct, at M. The conduction bands are as low at K, to within 0.01 eV."]}, "run_times": {"relaxation_and_ground_state": ["The learned potential PET-MAD, first guess at the structure, which DFT may not use (12 atoms): 10 s on 4 vCPUs (AMD EPYC).", "r²SCAN single point, 2 runs (12 atoms): 9 s (72 k-points, spin-polarised) and 9 s (288 k-points) on 4 vCPUs (AMD EPYC).", "r²SCAN relaxation (12 atoms, 72 k-points, 7 steps): 14 s on 4 vCPUs (AMD EPYC).", "r²SCAN single point with band energies, 2 runs (12 atoms, 72 k-points): 9 s (bands at 23 k-points) and 14 s (bands at 61 k-points) on 4 vCPUs (AMD EPYC).", "Together these used 4.3 vCPU-minutes."]}}